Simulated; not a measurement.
{"property": "adsorption energy beyond DFT", "adsorbate": "H2O", "adsorbate_name": "water", "adsorbate_formula": "H2O", "surface": "TiN(111), with a full layer of O in the places of the next N, and H on one O in three", "series": ["Adsorption of the hydrides of C, N, O and F on TiN(111), with a full layer of O in the places of the next N, and H on one O in three, changing the element", "Adsorption of water and the alcohols, ROH, on TiN(111), with a full layer of O in the places of the next N, and H on one O in three, changing the group R", "Adsorption of OHx on TiN(111), with a full layer of O in the places of the next N, and H on one O in three, changing the number of H", "Adsorption of oxidants on TiN(111), with a full layer of O in the places of the next N, and H on one O in three, changing the oxidant", "Adsorption of H2O on the metals, nitrides and oxides that meet in selective deposition, changing the surface", "Adsorption of H2O on TiN(111), changing how the surface is ended"], "definition": "The energy of the slab with one adsorbate, less those of the relaxed clean slab and the free adsorbate, so that a negative one means binding. It has no zero-point, thermal or spin–orbit term.", "slab": "The slab was cut from the bulk crystal, with 7 atomic layers, of which 4 are Ti. The lowest 3 are held at the bulk's places. A held layer of O covers its back. Its cell has 48 Ti, 36 N, 24 O and 4 H, and one adsorbate on one side, which is 1.08 per nm².", "structures": "A value beyond DFT is from single points on r²SCAN+rVV10's lattice and structures, and not at its own minimum. The structure with the adsorbate is the lowest found in which it stays whole, from poses that learned potentials proposed. No atom of it is within bonding distance of the surface. It donates 2 hydrogen bonds and accepts 1 hydrogen bond.", "methods": {"RPA": "Exact exchange and the RPA's correlation on PBEsol's orbitals, with PAW, cutoffs of 570 eV for the orbitals and 200 eV for the response, and the DFT code's own corrections for that cutoff and for the mesh. It takes the whole slab, without spin, in a cell 24 Å high, with a shifted 2×2 mesh, and the free adsorbate in a box. The slab has Fermi–Dirac smearing of 0.1 eV.", "the functionals": "Plane-wave PAW DFT, with a dipole correction and Gaussian smearing of 0.2 eV, extrapolated to none. r²SCAN+rVV10 relaxed the slabs at a cutoff of 570 eV with a shifted 2×2 mesh, and their energies are single points with a shifted 3×3 mesh. rev-vdW-DF2 and vdW-DF2 each relaxed the lowest structure and its references again, with no search of its own (so a looser form may be lower in it) and with the slab scaled to its own lattice, at 510 eV (570 for vdW-DF2). The free adsorbate is in a box, at Γ with 0.01 eV of smearing. The DFT code's cutoffs are the middle of a smooth edge, and its single points have its search for lower electronic states. The slab's runs have no spin."}, "known_errors": {"beyond DFT": "This sort of face and adsorbate is unchecked against measurements. In tests of convergence alone, a finer mesh or a higher response cutoff moved the RPA by 0.01 eV (1%) on average.", "the functionals": "This sort of face wasn't checked against measurements. On others r²SCAN+rVV10 mostly bound small adsorbates too strongly, with mean errors of 23% for atoms, radicals and CO on bare metals, 31% for other molecules there and 41% on bare conducting compounds. Against the RPA on its own structures, on Cu, Ru, Mo and TiN, r²SCAN+rVV10 bound molecules more strongly by 0.42 eV on average (44%, in 38 cases), and atoms and radicals by 0.45 eV (12%, in 17). rev-vdW-DF2 did so by 21% and 13%. In 70 random cases, two searches that were at least as thorough as this one differed by over 0.05 eV in five (by up to 1.2 eV, or about 50%), and in a sixth only one of them found a minimum with the molecule whole. So a lower structure is missed in a few per cent or more. In 25 cases, 1.3 to 2 times the area moved the energy by 0.02 eV on average (1%), and 0.19 at most. On ten metallic faces two more held layers moved CO's and O's energies by 0.06 eV on average (2%), and by 0.13 at most."}, "notes": ["The full, ordered layer is an idealised ending."], "adsorption_energy_eV": {"RPA": -0.51, "r²SCAN+rVV10": -0.66, "rev-vdW-DF2": -0.6, "vdW-DF2": -0.52}, "agreement": "All the methods agree on the sign.", "structure": {"about": "In Å, from the slab's nearest atom, with z along the outward normal.", "cell_ang": [[10.347, 0.0, 0.0], [-5.174, 8.961, 0.0], [0.0, 0.0, 27.0]], "adsorbate": ["O -0.61 -1.06 1.19", "H -0.19 -1.83 0.78", "H -1.49 -1.07 0.77"], "nearest_atoms_of_the_slab": ["H 0.00 0.00 0.00", "O -2.43 -1.24 -1.03", "O 0.15 -2.72 -1.03", "O 0.14 0.25 -0.96", "Ti -1.64 0.27 -2.08", "Ti 1.05 -1.29 -2.08", "Ti -1.54 -2.67 -2.08", "H -2.46 -4.26 0.03", "O -2.44 1.75 -1.05", "O 2.73 -1.24 -1.05", "O -2.44 -4.23 -0.93", "H -5.05 0.25 0.03", "Ti -4.11 -1.30 -2.06", "H 2.74 -4.24 0.03", "Ti 0.93 -4.21 -2.06"]}, "run_times": ["the RPA on PBEsol's orbitals, in the DFT code, 2 runs (112 to 115 atoms): 159 to 164 s each on one H200.", "the RPA on PBEsol's orbitals, for the free adsorbate, in the DFT code (3 atoms): 14 s on one H200."]}